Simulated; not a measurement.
{"formula": "BaTiCuAs2", "space_group": "I-4m2", "property": "dilute substitutional solute", "of": {"solute": "Al"}, "method": {"name": "r²SCAN supercell, relaxed in a fixed cell and corrected for its strain", "program": "dft", "known_error": "In pure non-magnetic metals, plain r²SCAN missed 22 measured heats of solution by 0.13 eV on average and up to 0.5, 32 changes of volume by 0.6 Å³ and up to 3.8, with transition metals' the worst, and 18 bindings with a vacancy by 0.07 eV and up to 0.2, and all three heats at saturation were 0.3 to 0.7 eV too high; no compound was checked; no magnet was checked in this functional."}, "notes": ["The remaining notes are on the crystal's structure and ground state.", "r²SCAN can give a metal moments that are too large, or that the real one lacks, and can choose the wrong order."], "caution": "The crystal's structure or ground state is in some doubt; see the notes after the results.", "values": {"replaces": "Ti", "heat_of_solution_from_its_element_eV": -0.9, "chemical_potential_of_the_replaced_atom_for_that_heat_from_its_element_eV": -1.73, "heat_of_solution_at_saturation_eV": 0.16, "change_of_volume_Å3_per_solute_atom": -0.5}, "structure": {"cell": {"a": 4.083, "c": 13.544}, "sites": [["Ba", "2a", 0, 0, 0], ["Ti", "2c", 0, 0.5, 0.25], ["Cu", "2d", 0, 0.5, 0.75], ["As", "4e", 0, 0, 0.3575]], "relaxed_in": "r²SCAN", "starting_structure": "a calculated one from the Alexandria database"}, "ground_state": {"method": "r²SCAN", "program": "dft", "energy_above_hull_meV_per_atom": 0, "magnetic_order": "ferromagnetic", "kind_of_order_is_decided_in_this_method": false}, "notes_on_the_results": {"notes": ["One atom of Al took the place of one of Ti or Cu or Ba or As in a ferromagnetic supercell of 50 atoms that repeats every 9.4 Å, and the atoms were relaxed in the fixed cell. Each of four unlike sites was calculated.", "Its heat of solution on Ti is −0.90 eV, counted from fcc Al (space group Fm-3m), so dissolving it gives off heat. That is for the growth of the host that favours the solute most, with a chemical potential, counted from the element at 0 K, of −1.73 eV for Ti, in equilibrium with solid TiAs from the Materials Project, solid BaCuAs from the Materials Project, solid Ba₂Cu₃As₄ (structure by analogy) and solid Ba₂TiAs₃ from Alexandria. The heat would be 0.56 eV on Cu, 0.96 eV on Ba and 1.64 eV on As, in the growth that favours each. So those differences needn't be site preferences. The Al prefers the site of Ti to that of Cu by 1.46 eV where the host is grown poorest in Ti or Cu, the site of Ti to that of Cu by 1.47 eV where it is poorest in Ba, and the site of Ti to that of Cu by 1.13 eV where it is poorest in As. At saturation the heat on Ti is 0.16 eV, with chemical potentials, counted from the elements at 0 K, of −1.04 eV for Al and −1.72 eV for Ti, in equilibrium with elemental Cu, solid TiAs from the Materials Project, solid BaCuAs from the Materials Project, solid Ba₃Al₂As₄ from the Materials Project and solid Ba₂Cu₃As₄ (structure by analogy). That heat depends on how stable solid Ba₂Cu₃As₄ really is, for which only a predicted structure was used. The higher the heat at saturation, the less dissolves.", "With the Al on Ti, relaxing moves the nearest atoms: 4 As by under 0.01 Å; 4 Cu by 0.01 Å inwards. The Al stays on the site, and as nearest neighbours has 4 As at 2.51 Å and 4 Cu at 2.87 Å. By the cell's stress and the host's bulk modulus, each atom of Al would shrink the crystal by 0.5 Å³, or 2% of a mean atom's volume. The Al has next to no moment. It changes the crystal's net moment by −0.37 μB.", "On Cu the Al would change the volume by +0.9 Å³, and has 4 As at 2.63 to 2.65 Å and 4 Ti at 2.78 to 2.81 Å. On Ba it would change the volume by +1.4 Å³, ends 1.31 Å off the site, and has 3 As at 2.76 to 3.25 Å, 2 Cu at 2.81 to 3.28 Å and 2 Ti at 2.86 Å. On As it would change the volume by +2.6 Å³, and has 2 Cu at 2.49 Å and 2 Ti at 2.55 Å.", "No site between the atoms was calculated. Each cell was relaxed again after the Al had been pushed 0.3 Å off its place, so that no symmetry could hold it. That gained no more than 0.02 eV. A lower form may still have been missed. Zero-point motion and the entropy of vibrations are left out.", "The remaining notes are on the crystal's structure and ground state.", "The magnetic order is undecided, since the lowest states are too close to rank with confidence."]}, "run_times": {"this_property": ["Choice of a supercell: 4 s on 16 vCPUs (AMD EPYC).", "r²SCAN single point, 3 runs (5 atoms, 1,440 k-points, spin-polarised): 5.2 to 9.1 min each on 4 vCPUs (Intel Xeon), summing to 21 min.", "r²SCAN single point, 4 runs (50 atoms, 144 k-points, spin-polarised): 7.0 to 26 min each on 16 vCPUs, summing to 65 min.", "r²SCAN relaxation in a fixed cell, 12 runs (50 atoms, 18 k-points, spin-polarised): from 2.6 min (4 steps) to 12 min (13 steps) on 16 vCPUs (Intel Xeon), summing to 71 min.", "Together these used 38 vCPU-hours.", "Its runs, timed or not, include those on the perfect crystal, but not any shared ones behind its elements' energies and its competing phases."]}}